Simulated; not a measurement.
{"formula": "NiSbSe", "space_group": "Pmn2_1", "property": "relaxed structure and formation energy", "method": {"name": "r²SCAN", "program": "dft", "known_error": "On magnetic metals in our tests, it missed measured formation enthalpies by 0.08 eV per atom and volumes by 2% on average. Its competing phases and elements may have used any of our builds. Put on one zero, their energies agreed within 0.13 meV per atom in nine of ten, but about one magnetic run in fifty ended in another state."}, "notes": ["A learned potential took the relaxation's first steps, and DFT finished it. No distortion of lower symmetry was looked for, except any that an order of spins or orbitals brings, so the crystal may be unstable against one.", "The values with spin–orbit coupling rest on a further run, with no atom moved and the spins started along c. All the others leave it out.", "The hull is built from a list of measured and predicted phases of these elements, in the same method. Most of those were relaxed by a learned potential and then loosely by DFT, which in a few left the potential's cell as it was.", "In our tests the cohesive energies of 22 transition metals missed by 0.4 eV per atom on average, and a compound carries its elements' errors in proportion.", "The states at the Fermi level are averaged over about 0.1 eV.", "The formation energy is relative to ferromagnetic fcc Ni, rhombohedral Sb and trigonal Se."], "caution": "Some of these results are doubtful; see the notes after them.", "structure": {"cell": {"a": 3.799, "b": 5.078, "c": 6.083}, "sites": [["Ni", "2a", 0, 0.2354, 0], ["Sb", "2a", 0, 0.4673, 0.3699], ["Se", "2a", 0, 0.0397, 0.6338]], "relaxed_in": "r²SCAN", "before_relaxation": {"source": "a calculated one from the Alexandria database", "space_group": "Pmn2_1", "cell": {"a": 3.842, "b": 5.1, "c": 6.09}, "sites": [["Ni", "2a", 0, 0.2321, 0], ["Sb", "2a", 0, 0.4704, 0.3688], ["Se", "2a", 0, 0.037, 0.6347]]}}, "values": {"formation_energy_eV_per_atom": -0.315, "energy_above_hull_meV_per_atom": 0, "cohesive_energy_eV_per_atom": 3.56, "band_gap_eV": 0.0, "states_at_fermi_level_per_eV_per_atom": 0.51, "unenhanced_sommerfeld_coefficient_mJ_per_K2_per_mol_of_atoms": 1.21, "density_g_per_cm3": 7.34, "volume_Å3_per_atom": 19.56, "magnetic_order": "ferromagnetic", "kind_of_order_is_decided_in_this_method": false, "net_moment_μB_per_formula_unit": 0.27, "formation_energy_with_spin_orbit_eV_per_atom": -0.312, "band_gap_with_spin_orbit_eV": 0.0, "dimensions_of_bonding": 3, "is_polar": true, "nearest_neighbours_Å": {"Ni–Se": 2.44, "Ni–Sb": 2.54}, "neighbours": {"Ni": "3 Se (1 at 2.44 and 2 at 2.49 Å) and 3 Sb (1 at 2.54 and 2 at 2.55 Å)", "Sb": "3 Ni (1 at 2.54 and 2 at 2.55 Å) and 1 Se at 2.70 Å [1 more Se at 3.32 Å]", "Se": "3 Ni (1 at 2.44 and 2 at 2.49 Å) and 1 Sb at 2.70 Å [SeNi₃Sb tetrahedron, angles 99 to 122°]"}, "shortest_distances_of_other_pairs_Å": {"Sb–Sb": 3.6, "Ni–Ni": 3.8}, "lowest_mixture_of_other_formulas": [{"formula": "NiSb", "space_group": "P6_3/mmc", "share_of_atoms": 0.431, "formation_energy_eV_per_atom": -0.255, "structure_is_from": "the Materials Project"}, {"formula": "Sb2Se3", "space_group": "Pnma", "share_of_atoms": 0.294, "formation_energy_eV_per_atom": -0.287, "structure_is_from": "the Materials Project"}, {"formula": "Ni3Se4", "space_group": "Fd-3m", "share_of_atoms": 0.275, "formation_energy_eV_per_atom": -0.368, "structure_is_from": "the Materials Project"}], "energy_above_that_mixture_meV_per_atom": -20}, "measured": ["Measured on NiSbSe (P213): volume 18.79 Å³/atom (diffraction)."], "notes_on_the_results": {"notes": ["Through its 3 Se, Ni shares corners with 6 Ni (Ni–Se–Ni 99 to 122°). That count leaves out Sb.", "Another structure of this formula, a measured one (COD 9012261) in space group P2_13, lies 5 meV per atom above the crystal, which counts as a tie, and its volume is about 3% smaller.", "The magnetic order is undecided, since the lowest states are too close to rank with confidence. DFT often gives a metal weak moments that the real one lacks, so this one's may not be real.", "Its states at the Fermi level have no value with spin–orbit coupling, since the ground state and the further runs with it and without it don't all have the same net moment, which may or may not be the coupling's doing."]}, "run_times": {"relaxation_and_ground_state": ["The learned potential PET-OMat, first guess at the structure, which DFT may not use (6 atoms): 12 s on 4 vCPUs (AMD EPYC).", "r²SCAN single point, 16 runs: from 12 s (6 atoms, 280 k-points, light settings) to 53 s (6 atoms, 756 k-points, spin-polarised) on 4 vCPUs (AMD EPYC), summing to 7.0 min.", "r²SCAN single point, 7 runs (spin-polarised, light settings): from 12 s (12 atoms, 140 k-points) to 33 s (24 atoms, 80 k-points) on 16 vCPUs (AMD EPYC), summing to 2.1 min.", "r²SCAN relaxation, 3 runs (6 atoms): from 15 s (756 k-points, 4 steps) to 21 s (320 k-points, spin-polarised, 6 steps) on 16 vCPUs (AMD EPYC), summing to 55 s.", "r²SCAN single point with band energies (6 atoms, 756 k-points, bands at 315 k-points, spin-polarised): 26 s on 16 vCPUs (AMD EPYC).", "r²SCAN single point with density of states, 2 runs (6 atoms, 192 k-points, 1,536-point k-mesh for the density of states, spin-polarised): 18 s each on 16 vCPUs (AMD EPYC).", "r²SCAN+SOC single point with density of states (6 atoms, 192 k-points, 1,536-point k-mesh for the density of states): 47 s on 16 vCPUs (AMD EPYC).", "Together these used 1.8 vCPU-hours."]}}